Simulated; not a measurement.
{"formula": "ErPdSb", "space_group": "F-43m", "property": "relaxed structure and ground state", "method": {"name": "r²SCAN+D3", "program": "our DFT code", "in_general": "The crystal is relaxed with density functional theory in our DFT code, a plane-wave PAW code, using r²SCAN+D3, with spin. That is r²SCAN, a meta-GGA functional, with the D3(BJ) correction for dispersion forces. DFT starts from a learned potential's guess (PET-MAD or PET-OMat) where that lies near the starting structure, and from the starting structure too where the guess goes far. A few collinear magnetic orders are tried wherever a moment survives, and the relaxation keeps the starting symmetry unless such an order lowers it. All this is at 0 K, for perfectly ordered crystals, without zero-point energy, spin–orbit coupling or a Hubbard U. D3 adds an attraction between pairs of atoms, whose strength goes by their elements and their numbers of neighbours. It is used with Becke–Johnson damping and without its three-body term. D4 has one, but its pair terms differ too, since they depend on charges and have other fitted numbers. In the binding between layers, chains or molecules, that difference outweighed the triples in about half of 38 crystals that we compared. For some elements the pairs' strength can change abruptly with the number of neighbours, which put steps of up to 75 meV per atom in the energies of their measured crystals as we scaled the cells. Such steps turned up with Cr, Mn, Fe, Co, Ni, Ge, Mo, Tc, Ru, Pd, In, Sn, W, Re, Tl and Pb, though seldom with some of them.", "caveats": ["Holding 4f in the core leaves false steps in formation energy. Beyond La's own error against measurement, our sesquioxides in plain r²SCAN are bound too weakly by 0.4 eV for each Pr, 0.25 for Nd and 0.1 for Sm, and too strongly by up to 0.1 for Tb to Er and 0.2 for Tm.", "The steps are smaller in alloys. The energy above competing phases mostly cancels these steps. A frozen 4f shell overstates the lanthanides' contraction. In our r²SCAN tests against measured cells, insulators' volumes were typically 2% too large with Pr or Nd and 1 to 2% too small with Dy to Tm, against 0.5% too large with Y, La or Lu.", "Our PAW files hold the 4f electrons of Er in the core, as those of a trivalent ion, so its 4f moments and levels are left out unless a method treats that shell by name."]}, "notes": ["Er is calculated as trivalent, with its 4f electrons held in the core, so their moment and levels are left out. Its PAW file is pslibrary's, regenerated by Quantum ESPRESSO 7.5's atomic code with an added f projector that was set by agreement with VASP.", "Holding 4f in the core leaves false steps in formation energy. Beyond La's own error against measurement, our sesquioxides in plain r²SCAN are bound too weakly by 0.4 eV for each Pr, 0.25 for Nd and 0.1 for Sm, and too strongly by up to 0.1 for Tb to Er and 0.2 for Tm. Gd's and Lu's, with 4f in the valence, are 0.15 and 0.2 too weak on that scale. The steps are smaller in alloys. The energy above competing phases mostly cancels these steps. A frozen 4f shell overstates the lanthanides' contraction. In our r²SCAN tests against measured cells, insulators' volumes were typically 2% too large with Pr or Nd and 1 to 2% too small with Dy to Tm, against 0.5% too large with Y, La or Lu.", "The dispersion term of r²SCAN+D3 can change abruptly with an atom's number of neighbours. As we scaled measured crystals' cells, this put steps of up to 2 meV per atom in the energies of some with Pd. We didn't check this crystal or its elements' references for such a step. One could make its cell and energy wrong."], "structure": {"cell": {"a": 6.482}, "sites": [["Er", "4a", 0, 0, 0], ["Pd", "4c", 0.25, 0.25, 0.25], ["Sb", "4b", 0.5, 0.5, 0.5]], "relaxed_in": "r²SCAN+D3", "starting_structure": "a calculated one from the Materials Project", "before_relaxation": {"space_group": "F-43m", "cell": {"a": 6.524}, "sites": [["Er", "4a", 0, 0, 0], ["Pd", "4c", 0.25, 0.25, 0.25], ["Sb", "4b", 0.5, 0.5, 0.5]]}}, "values": {"volume_Å3_per_atom": 22.7, "density_g_per_cm3": 9.64, "formation_energy_eV_per_atom": -1.252, "band_gap_eV": 0.28, "least_direct_gap_eV": 1.13, "magnetic_order_without_4f_moments": "none"}, "notes_on_the_results": {"notes": ["Relaxed ErPdSb: space group F-43m, 3 atoms in the primitive cell, 22.70 Å³ per atom, 9.64 g/cm³", "Neighbours: Er has 4 Pd at 2.81 Å and 6 Sb at 3.24 Å. Pd has 4 Sb at 2.81 Å and 4 Er at 2.81 Å. Sb has 4 Pd at 2.81 Å and 6 Er at 3.24 Å.", "Formation energy: −1.252 eV per atom, from hcp Er (space group P6_3/mmc, with weak ferromagnetic 5d moments in r²SCAN+D3), fcc Pd (space group Fm-3m, ferromagnetic in r²SCAN+D3, unlike the real metal; the moments lower it by about 10 meV per atom) and rhombohedral Sb (space group R-3m).", "Magnetism: no moments survive from a start with parallel spins. Er's 4f moment is left out, since its 4f electrons are held in the core.", "Band gap (r²SCAN+D3): 0.28 eV, indirect, from Γ to X. The least direct gap is 1.13 eV, at a point near k = (0.1, 0.04, 0). Here k is in the reciprocal axes of the conventional cell."]}, "run_times": {"this_calculation": ["Our DFT code, r²SCAN+D3 single point, 4 runs (3 atoms): from 4 s (6×6×6 k-mesh, light settings) to 7 s (5×5×5 k-mesh, spin-polarised) on 4 vCPUs (Intel Xeon), summing to 23 s.", "Our DFT code, r²SCAN+D3 relaxation (3 atoms, 7×7×7 k-mesh, 4 steps): 7 s on 4 vCPUs (Intel Xeon).", "Our DFT code, r²SCAN+D3 single point with band energies, 6 runs (3 atoms, 7×7×7 k-mesh): from 6 s (bands at 15 k-points) to 9 s (bands at 72 k-points) on 4 vCPUs (Intel Xeon), summing to 42 s.", "s-dftd3, D3 dispersion energies at several volumes (3 atoms): 1 s on 4 vCPUs (AMD EPYC).", "Together these used 4.9 vCPU-minutes."]}}